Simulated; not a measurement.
{"formula": "NaInCr2O8·2H2O", "space_group": "C2/m", "property": "refractive index and optical absorption", "method": {"name": "r²SCAN by independent particles, moved to HSE06's gap, without excitons, local fields, phonons or spin–orbit coupling", "program": "dft", "known_error": "In our tests on 54 crystals with direct gaps over 1.2 eV, it missed the refractive index measured below the gap by 3% on average, while Abbe numbers were about a quarter too high, and absorption near the edge was often only half the measured."}, "notes": ["The chromate ion also absorbs light below this gap, by an excitation within the ion, so the gap is no edge of absorption. The onsets and the Abbe number are then too high, and the index too low.", "The onsets share the error of HSE06's gap. We have no test on chromates, and in our tests on 35 oxides of other early transition metals with wide gaps, HSE06 lay 1.0 eV above the measured edge of absorption on average.", "Coordinates of k are in the reciprocal axes of the conventional cell.", "The remaining notes are on the crystal's structure and ground state.", "In a chromate or an alkali metal's vanadate, the gap in r²SCAN can be too wide, as four were by 15 to 23% in our tests."], "values": {"refractive_index_at_long_wavelengths": 1.94, "electronic_permittivity": 3.76, "refractive_index_at_589_nm": 2.01, "refractive_index_at_589_nm_by_polarisation": {"perpendicular to the bc plane": 1.97, "along b": 1.98, "along c": 2.08}, "birefringence_at_long_wavelengths": 0.103, "birefringence_at_589_nm": 0.113, "abbe_number": 18, "onset_of_direct_absorption_at_1_per_μm_eV": 4.21, "onset_above_band_gap_eV": 0.12, "onset_of_direct_absorption_at_10_per_μm_eV": 4.3, "direct_absorption_at_589_nm_per_μm": 0, "efficiency_of_an_ideal_solar_cell_0.5_μm_thick_by_direct_absorption_percent": 0.0}, "structure": {"cell": {"a": 10.773, "b": 5.608, "c": 7.323, "beta": 112.5}, "sites": [["Na", "2a", 0, 0, 0], ["In", "2c", 0, 0, 0.5], ["Cr", "4i", 0.386, 0, 0.1765], ["O", "4i", 0.2104, 0, 0.5601], ["O", "4i", 0.251, 0, 0.2222], ["O", "4i", 0.3483, 0, 0.943], ["O", "8j", 0.0232, 0.2547, 0.7278], ["H", "4i", 0.2456, 0, 0.4548], ["H", "4i", 0.2796, 0, 0.6944]], "relaxed_in": "r²SCAN", "starting_structure": "a measured one from the Crystallography Open Database"}, "ground_state": {"method": "r²SCAN", "program": "dft", "energy_above_hull_meV_per_atom": 0, "magnetic_order": "none"}, "notes_on_the_results": {"notes": ["Every transition is moved up by 1.13 eV, which makes the least direct gap 4.09 eV, as in HSE06. That is also its band gap.", "The transition across r²SCAN's least direct gap, at the zone-boundary point k = (1, 0, −0.5), is weak: its Kane energy 2|p|²/m is 0.02 eV, as a mean over polarisations. The first transition at that point whose mean Kane energy is 1 eV or more lies 0.37 eV higher.", "Some polarisation reaches 1 per μm at 4.20 eV, and at 4.29 eV all of them do, a spread of 0.09 eV. The first polarisation lies at 49° from a and the last at 32° from c, 85° apart.", "Up to 11 eV, the mean ε₂, smoothed, has peaks of 6.3 at 4.7 eV, 3.9 at 6.7 eV, 5.2 at 7.8 eV and 4.9 at 8.4 eV."]}, "run_times": {"this_property": ["HSE06 single point with band energies (18 atoms, 48 k-points, bands at 4 k-points): 25 s on 16 vCPUs (AMD EPYC).", "r²SCAN single point with independent-particle optics, 2 runs (18 atoms, 100 k-points): 20 s (1 k-point for the optics, 37 empty bands) and 5.1 min (58 empty bands) on 4 vCPUs (AMD EPYC).", "Together these used 28 vCPU-minutes."]}}